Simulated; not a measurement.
{"formula": "BaIr2Si2", "space_group": "Fddd", "property": "relaxed structure and formation energy", "method": {"name": "r²SCAN", "program": "our DFT code", "known_error": "On alloys and other crystals with few anions or none in our tests, it missed measured formation enthalpies by 0.05 eV per atom and volumes by 1.5% on average. Its competing phases and elements may have used any of our builds. Put on one zero, their energies agreed within 0.13 meV per atom in nine of ten, but about one magnetic run in fifty ended in another state."}, "notes": ["The values with spin–orbit coupling rest on a further run, with no atom moved. All the others leave it out. In our tests on six compounds, our DFT code and VASP differed by 0.01 eV per atom on average in the coupling's effect on the formation energy.", "The hull is built from a list of measured and predicted phases of these elements, in the same method. Most of those were relaxed by a learned potential and then loosely by DFT, which in a few left the potential's cell as it was.", "In our tests the cohesive energies of 22 transition metals missed by 0.4 eV per atom on average, and a compound carries its elements' errors in proportion.", "The states at the Fermi level are averaged over about 0.1 eV.", "The formation energy is relative to bcc Ba, fcc Ir and diamond Si."], "values": {"formation_energy_eV_per_atom": -0.889, "energy_above_hull_meV_per_atom": 69, "cohesive_energy_eV_per_atom": 6.01, "band_gap_eV": 0.0, "states_at_fermi_level_per_eV_per_atom": 0.52, "unenhanced_sommerfeld_coefficient_mJ_per_K2_per_mol_of_atoms": 1.22, "density_g_per_cm3": 9.37, "volume_Å3_per_atom": 20.48, "magnetic_order": "none", "kind_of_order_is_decided_in_this_method": false, "formation_energy_with_spin_orbit_eV_per_atom": -0.873, "band_gap_with_spin_orbit_eV": 0.0, "states_at_fermi_level_with_spin_orbit_per_eV_per_atom": 0.52, "dimensions_of_bonding": 3, "is_polar": false, "nearest_neighbours_Å": {"Ir–Si": 2.36, "Ba–Si": 3.35}, "neighbours": {"Ba": "10 Si (2 at 3.35, 4 at 3.52 and 4 at 3.74 Å) and 8 Ir (4 at 3.43 and 4 at 3.57 Å)", "Ir": "4 Si (2 at 2.36 and 2 at 2.39 Å), 3 Ir (1 at 2.98 and 2 at 3.07 Å) and 4 Ba (2 at 3.43 and 2 at 3.57 Å)", "Si": "4 Ir (2 at 2.36 and 2 at 2.39 Å), 5 Ba (1 at 3.35, 2 at 3.52 and 2 at 3.74 Å) and 5 Si (2 at 3.56, 2 at 3.62 and 1 at 3.73 Å)"}, "lowest_mixture_of_other_formulas": [{"formula": "BaIr4Si4", "space_group": "I4/m", "share_of_atoms": 0.6, "formation_energy_eV_per_atom": -0.827, "structure_is_from": "Alexandria"}, {"formula": "BaIrSi", "space_group": "Cmce", "share_of_atoms": 0.4, "formation_energy_eV_per_atom": -0.841, "structure_is_from": "Alexandria"}], "energy_above_that_mixture_meV_per_atom": -56}, "structure": {"origin_choice": 2, "cell": {"a": 6.484, "b": 10.425, "c": 12.121}, "sites": [["Ba", "8a", 0.125, 0.125, 0.125], ["Ir", "16g", 0.125, 0.125, 0.5022], ["Si", "16f", 0.125, 0.4461, 0.125]], "relaxed_in": "r²SCAN", "before_relaxation": {"source": "a calculated one from the Alexandria database", "space_group": "Fddd", "origin_choice": 2, "cell": {"a": 6.591, "b": 10.69, "c": 11.951}, "sites": [["Ba", "8a", 0.125, 0.125, 0.125], ["Ir", "16g", 0.125, 0.125, 0.5014], ["Si", "16f", 0.125, 0.4472, 0.125]]}}, "notes_on_the_results": {"notes": ["DFT reaches this structure both by itself and after a learned potential has taken the relaxation's first steps. No distortion of lower symmetry was looked for, except any that an order of spins or orbitals brings, so the crystal may be unstable against one.", "The crystal lies 69 meV per atom above another structure of this formula, one from the Materials Project in space group P2_1/c. That structure has a formation energy of −0.958 eV per atom and 20.6 Å³ per atom, and is listed with 20 atoms in its primitive cell. On its own mesh of k-points, that structure's gap is zero in r²SCAN. The Materials Project or the COD lists a sample in that space group.", "No lower state came from starting with parallel or opposed spins.", "Without a learned potential's first steps, moments of up to 0.05 μB survive, but gain under 1 meV per atom."]}, "run_times": {"relaxation_and_ground_state": ["The learned potential PET-MAD, first guess at the structure, which DFT may not use (10 atoms): 15 s on 4 vCPUs (AMD EPYC).", "Our DFT code, r²SCAN single point, 17 runs (10 atoms): from 13 s (189 k-points, light settings) to 85 s (189 k-points, spin-polarised, light settings) on 4 vCPUs (Intel Xeon), summing to 9.2 min.", "Our DFT code, r²SCAN single point, 7 runs (spin-polarised): from 12 s (20 atoms, 96 k-points, light settings) to 24 s (10 atoms, 8×8×8 k-mesh) on 16 vCPUs (Intel Xeon), summing to 1.9 min.", "Our DFT code, r²SCAN relaxation, 5 runs (10 atoms): from 12 s (72 k-points, spin-polarised, 5 steps) to 51 s (8×8×8 k-mesh, spin-polarised, 6 steps) on 16 vCPUs (Intel Xeon), summing to 2.4 min.", "Our DFT code, r²SCAN single point with band energies (10 atoms, 240 k-points, bands at 223 k-points): 14 s on 16 vCPUs (Intel Xeon).", "Our DFT code, r²SCAN single point with density of states (10 atoms, 5×5×5 k-mesh, 10×10×10 k-mesh for the density of states): 11 s on 16 vCPUs (Intel Xeon).", "Our DFT code, r²SCAN+SOC single point with density of states (10 atoms, 5×5×5 k-mesh, 10×10×10 k-mesh for the density of states): 38 s on 16 vCPUs (Intel Xeon).", "Together these used 2.1 vCPU-hours."]}}